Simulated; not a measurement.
{"formula": "Zn2V2O7", "space_group": "C2/c", "property": "Raman spectrum", "method": {"name": "harmonic modes at Γ, from force constants, Born charges and Raman tensors by perturbation theory in r²SCAN, with Placzek's formula for a powder's areas at 532 nm and 300 K, off resonance", "program": "The DFT code, with our own scripts for the modes, their symmetries and their areas", "known_error": "In our tests on 40 insulators, half of 110 measured Raman lines were met within 1.4%, and nine in ten within 7%; the line of largest area was the one that is measured strongest in 8 of 10 crystals (whose spectra we took from memory), and no efficiency was set against a measured one."}, "notes": ["Strongest means of largest area. Widths aren't calculated, and a narrow line may stand taller.", "Only a few kinds of bond are examined in naming a mode's motion, so it may also stretch others.", "The remaining notes are on the crystal's structure and ground state.", "In our tests on thirteen oxides of pentavalent V, the gap in r²SCAN was from 13% narrower than the measured one to 30% wider, and more often wider."], "caution": "Some of these results are doubtful; see the notes after them.", "values": {"lines_allowed_by_symmetry": 33, "strongest_line_cm-1": 928, "strongest_line_percent_of_area": 47, "strongest_line_efficiency_1e-9_per_cm_per_sr": 930, "total_efficiency_1e-9_per_cm_per_sr": 2000, "lines": [{"frequency_cm-1": 74, "symmetry": "Ag", "area_percent_of_strongest": 6, "kinetic_energy_and_motion": "O 65%, V 33%; shifts V₂O₇ groups"}, {"frequency_cm-1": 79, "symmetry": "Bg", "area_percent_of_strongest": 1, "kinetic_energy_and_motion": "Zn 35%, O 33%, V 32%; shifts V₂O₇ groups"}, {"frequency_cm-1": 98, "symmetry": "Bg", "area_percent_of_strongest": "<1", "kinetic_energy_and_motion": "O 79%, V 16%; bends V₂O₇ groups"}, {"frequency_cm-1": 105, "symmetry": "Ag", "area_percent_of_strongest": 7, "kinetic_energy_and_motion": "O 76%, Zn 17%; bends V₂O₇ groups"}, {"frequency_cm-1": 121, "symmetry": "Bg", "area_percent_of_strongest": "<1", "kinetic_energy_and_motion": "Zn 69%, O 18%"}, {"frequency_cm-1": 125, "symmetry": "Ag", "area_percent_of_strongest": 2, "kinetic_energy_and_motion": "Zn 86%"}, {"frequency_cm-1": 132, "symmetry": "Bg", "area_percent_of_strongest": 2, "kinetic_energy_and_motion": "O 59%, V 24%, Zn 17%; turns V₂O₇ groups"}, {"frequency_cm-1": 154, "symmetry": "Ag", "area_percent_of_strongest": 2, "kinetic_energy_and_motion": "Zn 55%, O 26%, V 19%"}, {"frequency_cm-1": 173, "symmetry": "Bg", "area_percent_of_strongest": "<1", "kinetic_energy_and_motion": "O 43%, Zn 41%, V 16%"}, {"frequency_cm-1": 178, "symmetry": "Ag", "area_percent_of_strongest": "<1", "kinetic_energy_and_motion": "Zn 69%, O 22%"}, {"frequency_cm-1": 214, "symmetry": "Bg", "area_percent_of_strongest": "<1", "kinetic_energy_and_motion": "Zn 82%"}, {"frequency_cm-1": 219, "symmetry": "Ag", "area_percent_of_strongest": 5, "kinetic_energy_and_motion": "O 69%, Zn 17%; bends V₂O₇ groups"}, {"frequency_cm-1": 247, "symmetry": "Ag", "area_percent_of_strongest": 6, "kinetic_energy_and_motion": "O 74%, V 16%; bends V₂O₇ groups"}, {"frequency_cm-1": 247, "symmetry": "Bg", "area_percent_of_strongest": "<1", "kinetic_energy_and_motion": "O 68%, V 17%"}, {"frequency_cm-1": 286, "symmetry": "Bg", "area_percent_of_strongest": 5, "kinetic_energy_and_motion": "O 70%, V 25%; bends V₂O₇ groups"}, {"frequency_cm-1": 296, "symmetry": "Ag", "area_percent_of_strongest": 1, "kinetic_energy_and_motion": "O 63%, Zn 26%"}, {"frequency_cm-1": 309, "symmetry": "Bg", "area_percent_of_strongest": "<1", "kinetic_energy_and_motion": "O 82%; bends V₂O₇ groups"}, {"frequency_cm-1": 337, "symmetry": "Bg", "area_percent_of_strongest": 11, "kinetic_energy_and_motion": "O 83%; bends V₂O₇ groups"}, {"frequency_cm-1": 359, "symmetry": "Ag", "area_percent_of_strongest": 3, "kinetic_energy_and_motion": "O 63%, V 31%; bends V₂O₇ groups"}, {"frequency_cm-1": 364, "symmetry": "Bg", "area_percent_of_strongest": 3, "kinetic_energy_and_motion": "O 66%, V 32%; bends V₂O₇ groups"}, {"frequency_cm-1": 371, "symmetry": "Ag", "area_percent_of_strongest": 2, "kinetic_energy_and_motion": "O 94%; bends V₂O₇ groups"}, {"frequency_cm-1": 383, "symmetry": "Bg", "area_percent_of_strongest": 4, "kinetic_energy_and_motion": "O 77%; bends V₂O₇ groups"}, {"frequency_cm-1": 385, "symmetry": "Ag", "area_percent_of_strongest": 5, "kinetic_energy_and_motion": "O 74%, V 20%; bends V₂O₇ groups"}, {"frequency_cm-1": 434, "symmetry": "Bg", "area_percent_of_strongest": 2, "kinetic_energy_and_motion": "O 90%; bends V₂O₇ groups"}, {"frequency_cm-1": 452, "symmetry": "Ag", "area_percent_of_strongest": 3, "kinetic_energy_and_motion": "O 86%; bends V₂O₇ groups"}, {"frequency_cm-1": 526, "symmetry": "Ag", "area_percent_of_strongest": 5, "kinetic_energy_and_motion": "V 57%, O 43%; stretches V–O symmetrically"}, {"frequency_cm-1": 739, "symmetry": "Bg", "area_percent_of_strongest": "<1", "kinetic_energy_and_motion": "O 79%, V 20%; stretches V–O"}, {"frequency_cm-1": 820, "symmetry": "Ag", "area_percent_of_strongest": 3, "kinetic_energy_and_motion": "O 71%, V 28%; stretches V–O antisymmetrically"}, {"frequency_cm-1": 863, "symmetry": "Ag", "area_percent_of_strongest": 19, "kinetic_energy_and_motion": "O 73%, V 27%; stretches V–O antisymmetrically"}, {"frequency_cm-1": 870, "symmetry": "Bg", "area_percent_of_strongest": 10, "kinetic_energy_and_motion": "O 74%, V 26%; stretches V–O antisymmetrically"}, {"frequency_cm-1": 924, "symmetry": "Bg", "area_percent_of_strongest": "<1", "kinetic_energy_and_motion": "O 91%; stretches V–O"}, {"frequency_cm-1": 928, "symmetry": "Ag", "area_percent_of_strongest": 100, "kinetic_energy_and_motion": "O 88%; stretches V–O"}, {"frequency_cm-1": 979, "symmetry": "Bg", "area_percent_of_strongest": 3, "kinetic_energy_and_motion": "O 75%, V 25%; stretches V–O antisymmetrically"}], "optical_modes_by_where_symmetry_allows_them": {"Raman": "16Ag + 17Bg", "infrared": "15Au + 15Bu"}, "mean_electronic_permittivity": 4.15}, "structure": {"cell": {"a": 7.47, "b": 8.262, "c": 10.1, "beta": 111.62}, "sites": [["Zn", "8f", 0.1773, 0.0744, 0.4791], ["V", "8f", 0.2436, 0.255, 0.7936], ["O", "4e", 0, 0.6879, 0.25], ["O", "8f", 0.1108, 0.096, 0.105], ["O", "8f", 0.2156, 0.2703, 0.3618], ["O", "8f", 0.2169, 0.4163, 0.1143]], "relaxed_in": "r²SCAN", "starting_structure": "a calculated one from the Materials Project"}, "ground_state": {"method": "r²SCAN", "program": "dft", "energy_above_hull_meV_per_atom": 0, "magnetic_order": "none"}, "notes_on_the_results": {"notes": ["In the vibration at 928 cm⁻¹, with the largest move of an atom taken as 0.1 Å, the first-order changes of length include −0.02 to +0.12 Å for V–O (1.66 to 1.77 Å long, and changing most at 1.66) and −0.09 to −0.02 Å for Zn–O (1.94 to 2.09 Å long, and changing most at 1.94).", "With a least direct gap of only 2.90 eV in r²SCAN, the Raman strengths are rough, and in our test a gap of 1.2 eV gave ZnO the wrong strongest line. They grow fast as a gap narrows, so any error in the gap shows in them, and a laser of 2.33 eV that is near the real gap, or above it, gives other strengths, by resonance.", "A separate calculation of its harmonic spectrum, by frozen waves, found no imaginary mode at its own wavevectors."]}, "run_times": {"this_property": ["r²SCAN DFPT Γ-point phonons, permittivity and Born charges with their ground state (22 atoms, 48 k-points, further k-points of its own for the field's response): 45 s on 16 vCPUs (AMD EPYC).", "r²SCAN DFPT Raman tensors and χ⁽²⁾ with their ground state (22 atoms, 48 k-points, further k-points of its own for the field's response): 1.7 min on 16 vCPUs (AMD EPYC).", "Together these used 39 vCPU-minutes."]}}